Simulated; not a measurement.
{"formula": "CsPbI2Br", "space_group": "Pnma", "property": "the gap and the moments in a hybrid functional", "method": {"name": "a hybrid functional, starting from the crystal as relaxed in r²SCAN+rVV10", "program": "dft", "settings": {"hybrid": "PBE0"}, "run_in": "PBE0", "as_run": ["The DFT code calculated the crystal as relaxed in r²SCAN+rVV10, with no atom moved, in PBE0, which has 25% exact exchange at every range, with the rest of exchange and correlation from PBE."], "in_general": "Bands and any moments are made self-consistent in the hybrid from the ground state's magnetic order, with atoms held and without spin–orbit coupling. The less a crystal screens, the more exact exchange it needs. In our tests against 125 nonmagnetic solids' measured gaps, HSE06 was mostly nearer where PBE0 gave under 5 eV, which averaged 0.5 too wide. PBE0 was nearer above. Beyond 6.5 eV both fell short. The DFT code gives the levels and the moments, and our own scripts find the band edges among them.", "caveats": ["Spin–orbit coupling, which is left out, may narrow this gap. In our tests on 186 insulators with lead, pooled over methods from PBE and r²SCAN to hybrids and G₀W₀, it took 0.3 eV off the gap in the median, and up to 1.4.", "The real perovskite has I and Br mixed. This is an ordered model of it."]}, "notes": ["The DFT code calculated the crystal as relaxed in r²SCAN+rVV10, with no atom moved, in PBE0, which has 25% exact exchange at every range, with the rest of exchange and correlation from PBE."], "values": {"band_gap_by_PBE0_in_eV": 3.0}, "structure": {"cell": {"a": 8.96, "b": 11.59, "c": 8.555}, "sites": [["Cs", "4c", 0.0803, 0.25, 0.5038], ["Pb", "4a", 0, 0, 0], ["I", "8d", 0.2025, 0.5485, 0.6979], ["Br", "4c", 0.4802, 0.25, 0.5877]], "relaxed_in": "r²SCAN+rVV10", "starting_structure": "a guess, made by putting Br on a third of the I sites of the black orthorhombic CsPbI3 from the Crystallography Open Database"}, "notes_on_the_results": {"notes": ["Band gap (PBE0): 3.00 eV, direct, at Γ. Spin–orbit coupling, which is left out, may narrow this gap. In our tests on 186 insulators with lead, pooled over methods from PBE and r²SCAN to hybrids and G₀W₀, it took 0.3 eV off the gap in the median, and up to 1.4. r²SCAN+rVV10's own gap is 2.13 eV, and direct."]}, "run_times": {"this_calculation": ["PBE0 single point with band energies (20 atoms, 12 k-points, bands at 2 k-points): 47 s on 32 vCPUs (AMD EPYC)."]}}